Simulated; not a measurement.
{"formula": "TlLaSnCl6", "space_group": "P-31c", "property": "relaxed structure and formation energy", "method": {"name": "r²SCAN+rVV10", "program": "our DFT code"}, "notes": ["A learned potential took the relaxation's first steps, and DFT finished it. No distortion of lower symmetry was looked for, except any that an order of spins or orbitals brings, so the crystal may be unstable against one.", "The values with spin–orbit coupling rest on a further run, with no atom moved. All the others leave it out. In our tests on six compounds, our DFT code and VASP differed by 0.01 eV per atom on average in the coupling's effect on the formation energy.", "The hull is built from a list of measured and predicted phases of these elements, in the same method. Most of those were relaxed by a learned potential and then loosely by DFT, which in a few left the potential's cell as it was.", "Without spin–orbit coupling, which lowers free atoms of Tl, Pb, Bi and Po, the cohesive energy is too high.", "Our list of phases has no other structure of this formula, so none was compared.", "Without spin–orbit coupling, the gap in r²SCAN+rVV10 of a halide of Tl or Pb is typically about 10% too narrow."], "values": {"formation_energy_eV_per_atom": -1.862, "energy_above_hull_meV_per_atom": 105, "cohesive_energy_eV_per_atom": 3.85, "band_gap_eV": 3.54, "gap_is_direct": true, "least_direct_gap_eV": 3.54, "density_g_per_cm3": 3.72, "volume_Å3_per_atom": 33.48, "magnetic_order": "none", "formation_energy_with_spin_orbit_eV_per_atom": -1.838, "band_gap_with_spin_orbit_eV": 3.45, "least_direct_gap_with_spin_orbit_eV": 3.45, "dimensions_of_bonding": 3, "is_polar": false, "nearest_neighbours_Å": {"La–Cl": 2.8, "Sn–Cl": 2.83, "Tl–Cl": 3.17}, "neighbours": {"Tl": "6 Cl at 3.17 Å [TlCl₆ octahedron, angles 84 to 96°]", "La": "6 Cl at 2.80 Å [LaCl₆ octahedron, angles 82 to 93°]", "Sn": "6 Cl at 2.83 Å [SnCl₆ octahedron, angles 80 to 93°]", "Cl": "1 La at 2.80 Å, 1 Sn at 2.83 Å and 1 Tl at 3.17 Å"}, "lowest_mixture_of_other_formulas": [{"formula": "TlSn2Cl5", "space_group": "I4/mcm", "share_of_atoms": 0.444, "formation_energy_eV_per_atom": -1.239, "structure_is_by_analogy": true}, {"formula": "TlLaCl4", "space_group": "Pnma", "share_of_atoms": 0.333, "formation_energy_eV_per_atom": -2.336, "structure_is_from": "Alexandria"}, {"formula": "LaCl3", "space_group": "P6_3/m", "share_of_atoms": 0.222, "formation_energy_eV_per_atom": -2.871, "structure_is_from": "the Materials Project"}], "energy_above_that_mixture_meV_per_atom": 105}, "structure": {"cell": {"a": 7.417, "c": 12.648}, "sites": [["Tl", "2b", 0, 0, 0], ["La", "2c", "1/3", "2/3", 0.25], ["Sn", "2d", "2/3", "1/3", 0.25], ["Cl", "12i", 0.0036, 0.3682, 0.1288]], "relaxed_in": "r²SCAN+rVV10", "before_relaxation": {"source": "a calculated one from the Alexandria database", "space_group": "P-31c", "cell": {"a": 7.463, "c": 13.505}, "sites": [["Tl", "2b", 0, 0, 0], ["La", "2c", "1/3", "2/3", 0.25], ["Sn", "2d", "2/3", "1/3", 0.25], ["Cl", "12i", 0.0062, 0.3677, 0.1358]]}}, "notes_on_the_results": {"notes": ["Through its 6 Cl, Tl shares corners with 6 La and 6 Sn. Through its 6 Cl, La shares edges with 3 Sn, and corners with 6 Tl. Through its 6 Cl, Sn shares edges with 3 La, and corners with 6 Tl.", "The formation energy is relative to hcp Tl, double hcp La, grey Sn and Cl₂ molecules.", "No moments survive from a start with parallel spins.", "The band gap is direct, at Γ."], "on_the_method": {"known_error": "On compounds with a large volume per atom in our tests, it missed measured formation enthalpies by 0.06 eV per atom and volumes by 1.7% on average. Its competing phases and elements may have used any of our builds. Put on one zero, their energies agreed within 0.13 meV per atom in nine of ten, but about one magnetic run in fifty ended in another state."}}, "run_times": {"relaxation_and_ground_state": ["The learned potential PET-MAD, first guess at the structure, which DFT may not use (18 atoms): 8 s on 4 vCPUs (AMD EPYC).", "Our DFT code, r²SCAN+rVV10 single point, 2 runs (18 atoms): 8 s (12 k-points) and 36 s (18 k-points, spin-polarised) on 4 vCPUs (Intel Xeon).", "Our DFT code, r²SCAN+rVV10 relaxation, 3 runs (18 atoms): from 10 s (18 k-points, 2 steps) to 19 s (18 k-points, 7 steps) on 16 vCPUs (Intel Xeon), summing to 39 s.", "Our DFT code, r²SCAN+rVV10 single point with band energies (18 atoms, 18 k-points, bands at 24 k-points): 8 s on 16 vCPUs (Intel Xeon).", "Our DFT code, r²SCAN+rVV10 single point with band energies (18 atoms, 18 k-points, bands at 3 k-points): 13 s on 4 vCPUs (Intel Xeon).", "Our DFT code, r²SCAN+rVV10+SOC single point with band energies (18 atoms, 12 k-points, bands at 7 k-points): 12 s on 16 vCPUs (Intel Xeon).", "Together these used 20 vCPU-minutes."]}}